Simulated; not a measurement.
{"formula": "TaAlGe", "space_group": "Fdd2", "property": "Bader charges", "method": {"name": "r²SCAN, with Bader's analysis of the density", "program": "our DFT code", "known_error": "In our tests on over 100 crystals, our DFT code's and VASP's mean charges of an element differed by 0.01 e in the median, and by about 0.3 e at most, in perchlorates, where our DFT code's match a calculation with all the electrons."}, "notes": ["A Bader charge is not an oxidation state: in a salt it's usually smaller, and in an alloy it also counts how the atoms share the space.", "Our own script averages the atoms' charges, and gives any maximum of the density on a bond between two like atoms of a non-metal or metalloid to those atoms.", "Electrons between the atoms, as in an electride, count as an atom's unless the density has a maximum there.", "The values leave out spin–orbit coupling."], "values": {"mean_charges_e": {"Ta": 0.27, "Al": 0.96, "Ge": -1.23}, "mean_basin_volumes_Å3": {"Ta": 18.0, "Al": 10.3, "Ge": 19.9}}, "structure": {"cell": {"a": 5.055, "b": 8.927, "c": 8.53}, "sites": [["Ta", "8a", 0, 0, 0], ["Al", "8a", 0, 0, 0.3386], ["Ge", "8a", 0, 0, 0.6671]], "relaxed_in": "r²SCAN", "starting_structure": "a calculated one from the Open Quantum Materials Database"}, "ground_state": {"method": "r²SCAN", "program": "our DFT code", "energy_above_hull_meV_per_atom": 17, "magnetic_order": "none"}, "run_times": {"this_property": ["Our DFT code, r²SCAN single point with Bader charges (6 atoms, 10×10×10 k-mesh): 40 s on 4 vCPUs (AMD EPYC)."]}}